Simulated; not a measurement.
{"formula": "NaAgGeF6", "space_group": "P-31c", "property": "electric field gradients and quadrupole couplings", "method": {"name": "r²SCAN", "program": "dft", "known_error": "In our tests on 74 crystals, 83 quadrupole couplings of various elements lay typically 10% from the measured ones, and within 25% four times in five, though small ones can be far off."}, "notes": ["The gradients are for atoms at rest. Vzz is the tensor's principal value of largest size. A coupling is the size of eQVzz/h, for the isotope's tabulated quadrupole moment Q (Stone, IAEA, INDC(NDS)-0833, 2021).", "The remaining notes are on the crystal's structure and ground state.", "r²SCAN puts Cu's and Ag's filled d levels too high, so such a compound's gap is typically 1 to 2 eV too narrow, and can close."], "values": {"sites": {"Na": {"Vzz_1e21_V_per_m2": 0.79, "asymmetry": 0.0, "Vzz_axis": "along c", "isotope": "23Na", "quadrupole_coupling_size_MHz": 1.99, "highest_NQR_line_MHz": 0.996}, "Ag": {"Vzz_1e21_V_per_m2": 1.62, "asymmetry": 0.0}, "Ge": {"Vzz_1e21_V_per_m2": 0.82, "asymmetry": 0.0, "isotope": "73Ge", "quadrupole_coupling_size_MHz": 3.89, "highest_NQR_line_MHz": 0.649}, "F": {"Vzz_1e21_V_per_m2": 13.7, "asymmetry": 0.19}}}, "structure": {"cell": {"a": 5.574, "c": 9.364}, "sites": [["Na", "2c", "1/3", "2/3", 0.25], ["Ag", "2b", 0, 0, 0], ["Ge", "2d", "2/3", "1/3", 0.25], ["F", "12i", 0.0633, 0.4027, 0.6407]], "relaxed_in": "r²SCAN", "starting_structure": "a calculated one from the Alexandria database"}, "ground_state": {"method": "r²SCAN", "program": "dft", "energy_above_hull_meV_per_atom": 17, "magnetic_order": "none"}, "run_times": {"this_property": ["r²SCAN single point with electric field gradients (18 atoms, 196 k-points): 23 s on 4 vCPUs (Intel Xeon)."]}}